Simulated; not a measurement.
{"step": "Hf(cyclo[CCHCHCHCH])CpCl* → Hf(cyclo[CCHCHCHCH])Cl* + (Cp)*", "abbreviations": {"Cp": "cyclopentadienyl, C5H5"}, "face": "HfN(100)", "about": "Part of a network of reactions for the thermal atomic layer deposition of HfN on itself. The slab was cut from the crystal at rev-vdW-DF2's lattice (a = 4.529 Å), and is 6.9 Å thick, with its lowest 50% of atoms held and Hf and N outermost. In rev-vdW-DF2 it had the lowest surface energy of 6 endings with the film's own formula, of 6 low-index faces that aren't polar, each in its smallest cell. In rev-vdW-DF2's tests of this slab with Cl, CO and an adatom, a finer k-mesh than the energies' moved an energy of adsorption by up to 0.02 eV (1.1%), a wider cell (where the site was the same) by 0.01 eV (0.6%), and more held layers by 0.07 eV (3.0%), where the percentages are of those energies' mean size. Its low work function can bring the program's warning of density in the vacuum, but 7.5 Å more vacuum moved the energies of NH₃, NH₂ and Br by at most 0.001 eV (0.1% of their binding). Vibrations are taken on a rigid slab, so by the reduced mass the stretch of a bond to one of its N, other than H's, can be a quarter or more too low.", "method": "Plane-wave PAW DFT in our DFT code. rev-vdW-DF2 made the structures and vibrations, from starts that learned potentials proposed, and r²SCAN+rVV10, optB88-vdW and RPBE are single points on those structures. optB88-vdW is close kin to rev-vdW-DF2, so their agreement shows little, and RPBE has no dispersion, so it binds large fragments too weakly. A star marks what is adsorbed. Each fragment is alone in its cell on a clean face, where a film that grows is crowded and rough. Energies are electronic, with no zero-point energy unless they say so. The slab is Hf60N60, with its lowest 60 atoms held, in a cell of 1.54 nm² by 25 Å, with a dipole correction. Its k-mesh is 2×2 shifted for structures and 3×3 shifted for energies, which are extrapolated from a Gaussian smearing of 0.2 eV. Each energy had a search for lower electronic states. rev-vdW-DF2's also tested for a magnet, and the other methods have spin only where it found one. Wavenumbers are with the slab held still, so by the reduced mass the stretch of a bond to one of its atoms is too low, by up to about half where that atom is much the lighter. Reactants and products are each at their lowest found, and apart, from runs that aren't among those timed here. Atoms count as bonded within 1.22 times the sum of their covalent radii plus 0.1 Å, and hollows of different stacking aren't told apart.", "search": "The learned potential PET-MAD began 32 scans, and refined the lowest, which it also tried at 24 other places. Another learned potential climbed from 32 copies of the lowest tops. DFT tried 3 of the lowest paths, and a lower one may exist. Moves between sites and conformers are taken to be faster than the step. One calculator jumped between all these structures, which is the likely cause of any warning on its trajectory's energy.", "known_errors": ["Against 15 barriers of small molecules on Ru, Rh, Ir and NiAl, derived from measurements (three are those of functionals that match molecular beams, one of them RPBE), the mean absolute error was 0.41 eV (46% of the mean size) in rev-vdW-DF2, 0.50 (55%) in r²SCAN+rVV10, 0.35 (39%) in optB88-vdW and 0.16 (18%) in RPBE. On average rev-vdW-DF2 put the 7 from the gas 0.56 eV (77%) too low, the 5 splittings on the surface 0.29 eV (31%) too low and the 3 recombinations 0.28 eV (22%) too high. In rev-vdW-DF2, 29 differences between them of over 0.2 eV (0.87 on average) were 58% off, and 86% had the right sign. So rev-vdW-DF2 missed our pass mark (0.2 eV and 25%, with differences under 50% off and 85% right in sign). RPBE met it. Trends between faces are barely tested. No measured case had a halogen, a precursor or a large ligand, or was on Mo or a silicide.", "In all 26 whole reactions that were checked against tabulated enthalpies (of metal halides, carbonyls and RuO₄), all four methods put the way from the gaseous precursor to the film too far uphill, by a mean 1.6 to 1.9 eV a molecule (47% to 57% of the mean size). Their spread doesn't show this error, and how it's shared among the steps is unknown.", "A random 162 steps were searched again on PET-MAD alone, about three times as hard and from another seed. In rev-vdW-DF2 its top was over 0.1 eV lower (about 14% of a typical barrier) in 24, and that much higher in 11. Only 10 of the lower ones were converged saddles that lead to the products, and those were at most 0.5 eV lower.", "As a test of the program alone, VASP made r²SCAN+rVV10 single points on the same structures for 1099 steps of smaller fragments without spin. Its barriers differed from our DFT code's by a mean 0.004 eV (0.6% of their mean size), and by at most 0.03."], "outcome": "The top is a saddle that was converged on DFT's forces, with a negative curvature along its mode. DFT relaxations from its two sides gave the structures before and after it. Those could stop at 0.05 eV/Å, so either may be a shelf and no true minimum.", "top_above_the_reactants_eV": {"rev-vdW-DF2": 1.11, "r²SCAN+rVV10": 1.12, "optB88-vdW": 1.09, "RPBE": 1.04, "range": "0.08 eV, 7% of their mean size (0.03 eV without RPBE)"}, "reaction_energy_eV": {"rev-vdW-DF2": 0.22, "r²SCAN+rVV10": 0.12, "optB88-vdW": 0.16, "RPBE": 0.04, "range": "0.18 eV, 133% of their mean size (0.10 eV without RPBE)", "signs": "agree"}, "rates": {"about": "By transition-state theory, at kT/h over the highest in free energy of the top and the two sides, with no tunnelling, diffusion or count of equivalent paths. Where two fragments meet, a constant is per site, and is to be multiplied by both coverages. The adsorbate's atoms vibrate harmonically on a rigid slab, with imaginary modes and those under 50 cm⁻¹ raised to that, which understates the entropy of what is loosely bound.", "°C": [200, 300, 400], "forward": {"rev-vdW-DF2_zero_point_change_to_the_top_eV": -0.03, "rev-vdW-DF2_prefactor_over_the_top_at_300_°C_per_s": "3.5e+12", "log10_rate_constant_per_s": {"rev-vdW-DF2": [1.0, 3.0, 4.5], "r²SCAN+rVV10": [0.9, 2.9, 4.4], "optB88-vdW": [1.2, 3.2, 4.6], "RPBE": [1.8, 3.7, 5.0], "range": [0.9, 0.8, 0.6], "range_without_RPBE": [0.3, 0.3, 0.2]}}, "backward": {"rev-vdW-DF2_zero_point_change_to_the_top_eV": -0.02, "rev-vdW-DF2_prefactor_over_the_top_at_300_°C_per_s": "8.9e+11", "log10_rate_constant_per_s": {"rev-vdW-DF2": [2.8, 4.4, 5.5], "r²SCAN+rVV10": [1.6, 3.4, 4.7], "optB88-vdW": [2.3, 4.0, 5.2], "RPBE": [1.5, 3.4, 4.6], "range": [1.3, 1.0, 0.9], "range_without_RPBE": [1.2, 1.0, 0.8]}}}, "in_rev-vdW-DF2": {"apart": {"Hf(cyclo[CCHCHCHCH])CpCl*": "Hf to 4 Hf and 1 N; C to 1 Hf (×2); Cl to 1 Hf", "Hf(cyclo[CCHCHCHCH])Cl*": "Hf to 4 Hf and 1 N; C to 1 Hf; Cl to 1 Hf", "(Cp)*": "C to 1 Hf (×2)"}, "along_the_path": {"before": {"eV_against_the_top_on_the_structures_mesh": -0.28, "parting_Hf1–C8_Å": 2.31, "bonded": "Hf to 4 Hf and 1 N; C to 2 Hf; C to 1 Hf (×2); Cl to 1 Hf"}, "top": {"eV_against_the_top_on_the_structures_mesh": 0.0, "parting_Hf1–C8_Å": 2.63, "bonded": "Hf to 4 Hf and 1 N; C to 1 Hf (×2); Cl to 1 Hf"}, "after": {"eV_against_the_top_on_the_structures_mesh": -0.16, "parting_Hf1–C8_Å": 3.55, "bonded": "Hf to 4 Hf and 1 N; C to 1 Hf (×2); Cl to 1 Hf"}}, "at_the_top": {"bonds_to_the_slab_Å": {"Hf1–N(s)": [2.18], "Hf1–Hf(s)": [3.07, 3.1, 3.26, 3.31], "C4–Hf(s)": [2.57], "C12–Hf(s)": [2.28], "Cl21–Hf(s)": [2.64]}, "own_bonds_Å": {"C2–C4": 1.43, "C4–C6": 1.43, "Hf1–C8": 2.63, "C6–C8": 1.43, "C2–C10": 1.4, "C8–C10": 1.42, "Hf1–C12": 2.32, "Hf1–C13": 2.41, "C12–C13": 1.44, "Hf1–C15": 2.58, "C13–C15": 1.43, "Hf1–C17": 2.54, "C15–C17": 1.41, "Hf1–C19": 2.36, "C12–C19": 1.47, "C17–C19": 1.44, "Hf1–Cl21": 2.53}, "bader_charge_e": -1.06, "bader_charges_e": {"Hf1": 1.62, "C2": -0.09, "C4": -0.23, "C6": -0.16, "C8": -0.21, "C10": -0.04, "C12": -0.57, "C13": -0.2, "C15": -0.14, "C17": -0.14, "C19": -0.3, "Cl21": -0.73}, "work_function_eV": {"clean": 2.87, "with_it": 3.21}, "d_band_centre_of_the_bonded_atoms_when_clean_eV": 1.44, "largest_move_of_a_slab_atom_Å": 0.23, "wavenumbers_cm-1": "60i 53 60 61 75 94 111 139 153 168 186 193 204 218 251 252 317 358 587 589 595 644 666 697 725 750 753 776 792 816 825 839 845 859 878 961 976 989 1002 1020 1040 1054 1079 1111 1120 1218 1226 1304 1326 1346 1358 1404 1406 1421 2942 3011 3023 3088 3094 3104 3107 3127 3142", "structure_Å": "Hf1 0.00 0.00 2.17; C2 4.11 1.64 2.94; H3 5.20 1.55 2.89; C4 3.35 2.73 2.42; H5 3.75 3.73 2.19; C6 1.97 2.49 2.74; H7 1.19 3.25 2.73; C8 1.92 1.26 3.46; H9 1.10 0.97 4.13; C10 3.24 0.74 3.55; H11 3.51 -0.20 4.02; C12 -2.26 0.54 2.28; C13 -1.67 1.22 3.41; H14 -1.55 2.30 3.49; C15 -1.26 0.28 4.40; H16 -0.79 0.51 5.36; C17 -1.53 -1.01 3.92; H18 -1.31 -1.95 4.44; C19 -2.14 -0.88 2.63; H20 -2.69 -1.70 2.14; Cl21 1.67 -1.87 2.54; Hf(s) -2.22 1.17 0.09; Hf(s) 1.00 1.97 -0.01; Hf(s) -1.44 -1.99 -0.05; Hf(s) 1.73 -1.26 -0.04; N(s) -0.24 -0.02 0.00; Hf(s) 4.03 2.69 -0.06"}}, "notes": ["Whatever has over nine atoms other than H is in a wider cell than the rest. Each energy is taken against its own cell's clean slab."], "run_times": ["a search for a fragment's poses with the learned potential PET-MAD (141 atoms): 1,433 s on 16 vCPUs (AMD EPYC).", "a search for a step's saddles with the learned potential PET-MAD (141 atoms): 3,053 s on 16 vCPUs (AMD EPYC).", "rev-vdW-DF2 search for a saddle and its ends in our DFT code, with the learned potential PET-MAD choosing the steps, 2 runs (141 atoms): 2,442 to 5,316 s each on 16 vCPUs (AMD EPYC, Intel Xeon).", "rev-vdW-DF2 relaxation of a slab in our DFT code (120 atoms): 125 s on 16 vCPUs (AMD EPYC).", "a run of our DFT code that needed more memory, 2 runs (120 to 141 atoms): 502 to 1,107 s each on 16 vCPUs (Intel Xeon).", "rev-vdW-DF2 single point on a slab in our DFT code, with a search for lower electronic states, 2 runs (120 to 141 atoms): 928 to 1,142 s each on 32 vCPUs (AMD EPYC, Intel Xeon).", "r²SCAN+rVV10 single point on a slab in our DFT code, with a search for lower electronic states, 2 runs (120 to 141 atoms): 715 to 899 s each on 16 vCPUs (Intel Xeon).", "optB88-vdW single point on a slab in our DFT code, with a search for lower electronic states, 2 runs (120 to 141 atoms): 210 to 219 s each on 16 vCPUs (AMD EPYC).", "RPBE single point on a slab in our DFT code, with a search for lower electronic states, 2 runs (120 to 141 atoms): 162 to 286 s each on 16 vCPUs (AMD EPYC, Intel Xeon).", "rev-vdW-DF2 single point on a slab in our DFT code, with a search for lower electronic states (120 atoms): 70 s on 16 vCPUs (AMD EPYC).", "searches for saddles and their ends with a learned potential, and not DFT (141 atoms): 25 s on one shared H100.", "rev-vdW-DF2 force constants of an adsorbate by finite differences in our DFT code, 4 runs (141 atoms): 2,025 to 2,850 s each on 16 vCPUs (AMD EPYC, Intel Xeon)."]}